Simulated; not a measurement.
{"formula": "SrNi2Ge", "space_group": "P6_3/mmc", "property": "surface energy and work function", "of": {"face": "(1 0 -1 1)", "termination": "half a plane of Ge, with Ni at 0.45 Å beneath it as cut"}, "method": {"name": "r²SCAN on a slab", "program": "dft", "known_error": "In our r²SCAN tests, work functions were 0.2 eV too low on average and up to 0.7 (37 faces of 16 crystals), and five elements' mean surface energies within 21% of measurement; compounds' are untested."}, "notes": ["The slab has no spin, so any moment that Ni would take up at the face is left out.", "The surface stress is rough: in our test on one face of a metal, it went from 0.8 to 1.9 N/m with the mesh and the thickness.", "The cut leaves half of one plane on each side, and a face that ends in a whole plane can have very different values.", "The cut breaks 13.2 Sr–Ni (3.28 Å), 11.0 Ni–Ge (2.39 Å), 11.0 Sr–Ge (3.53 Å) and 6.6 Ni–Ni (2.46 Å) bonds per nm², for the two new faces together.", "The slab is bare and stoichiometric. A learned potential (PET-OMat) chose its cut and starting positions, from which r²SCAN relaxed it. A reconstruction may have been missed, and no other thickness was tried."], "values": {"surface_energy_J_per_m2": 1.36, "work_function_eV": 3.73, "tensile_surface_stress_averaged_over_directions_N_per_m": 0.5, "outer_atoms_move_out_from_slab_middle_A": {"Ge": -0.18}}, "structure": {"cell": {"a": 4.096, "c": 10.477}, "sites": [["Sr", "2c", "1/3", "2/3", 0.25], ["Ni", "4f", "1/3", "2/3", 0.5325], ["Ge", "2a", 0, 0, 0]], "relaxed_in": "r²SCAN", "starting_structure": "a calculated one from the Materials Project", "slab": {"atoms": 64, "thickness_A": 13.4, "surface_cell": {"a": 4.1, "b": 22.12, "gamma": 90.0}}}, "ground_state": {"method": "r²SCAN", "program": "dft", "energy_above_hull_meV_per_atom": 1, "magnetic_order": "none"}, "notes_on_the_results": {"notes": ["Another cut of this face gives 1.36 J/m², as the mean of its two sides."]}, "run_times": {"this_property": ["The learned potential PET-OMat, first guess at the structure, which DFT may not use (8 atoms): 8 s on 4 vCPUs (Intel Xeon).", "The learned potential PET-OMat, screening and relaxations of candidate slabs, 3 runs (at most 112 atoms): from 41 s (1 face) to 3.9 min (14 faces) on 16 vCPUs, summing to 5.4 min.", "r²SCAN relaxation in a fixed cell, 2 runs (cell with vacuum): 17 s (8 atoms, 81 k-points, 4 steps) and 80 s (16 atoms, 54 k-points, 5 steps) on 4 vCPUs.", "r²SCAN relaxation in a fixed cell, 4 runs (cell with vacuum): from 48 s (24 atoms, 36 k-points, 5 steps) to 2.9 min (64 atoms, 18 k-points, 5 steps) on 16 vCPUs (AMD EPYC), summing to 7.6 min.", "r²SCAN single point, 6 runs: from 12 s (8 atoms, 1,372 k-points) to 2.3 min (8 atoms, 1,400 k-points) on 4 vCPUs, summing to 8.9 min.", "r²SCAN single point, 5 runs: from 64 s (24 atoms, 84 k-points, cell with vacuum) to 2.9 min (64 atoms, 42 k-points, cell with vacuum) on 16 vCPUs (AMD EPYC), summing to 10 min.", "Together these used 6.9 vCPU-hours.", "These runs were for 6 cuts of its faces together."]}}